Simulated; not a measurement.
{"formula": "La4Ni3O10", "space_group": "I4/mmm", "property": "pair of antisites", "of": {"defect": "La and Ni on each other's sites", "charge": 0}, "method": {"name": "r²SCAN+U (U = 2.4 eV on Ni) supercell, relaxed in a fixed cell", "program": "dft", "known_error": "It wasn't checked against measurement; in seven tests a larger cell changed it by up to 0.34 eV, and may change it by more where the two atoms aren't neighbours or leave their sites."}, "notes": ["An element's sites are numbered in the order in which the structure lists them.", "The remaining notes are on the crystal's structure and ground state.", "A measured crystal that otherwise matches it is reported with a distortion to a lower symmetry, which the calculated one lacks.", "A real form can lie above another if it is made at high pressure or temperature. DFT can also misrank two forms, as r²SCAN puts rutile above anatase, and hcp Co above bcc.", "r²SCAN+U can choose the wrong magnetic order, or give one to a crystal that really has none."], "caution": "The crystal's structure or ground state is in some doubt; see the notes after the results.", "values": {"energy_to_exchange_two_nearby_atoms_eV": null}, "structure": {"cell": {"a": 3.846, "c": 27.94}, "sites": [["La", "4e", 0, 0, 0.3017], ["La", "4e", 0, 0, 0.433], ["Ni", "2a", 0, 0, 0], ["Ni", "4e", 0, 0, 0.1397], ["O", "4c", 0, 0.5, 0], ["O", "4e", 0, 0, 0.0682], ["O", "4e", 0, 0, 0.2165], ["O", "8g", 0, 0.5, 0.1392]], "relaxed_in": "r²SCAN+U (U = 2.4 eV on Ni)", "starting_structure": "a calculated one from the Materials Project"}, "ground_state": {"method": "r²SCAN+U", "program": "dft", "energy_above_hull_meV_per_atom": 12, "magnetic_order": "ferromagnetic", "kind_of_order_is_decided_in_this_method": false}, "notes_on_the_results": {"notes": ["Its energy isn't settled. The crystal itself has a lower form, into which the defect lets it relax. With both atoms back on their own sites, the supercell of 85 atoms relaxes to 3 meV per atom under the crystal, or 0.22 eV in all. There O has moved furthest, by 0.34 Å, and to within 0.1 Å the space group is P-1. In a metal, so small a gain may come from the sampling of k-points. In a supercell of 85 atoms that repeats every 8.6 Å, the calculation gave 5.14 eV for the exchange of La1–Ni2 (3.17 Å). The swap is set against the supercell relaxed without it, which lies 0.22 eV under the undistorted crystal. The cell's net moment changed by −4.00 μB. A lone swap's energy in this crystal may be very different, so nothing here counts as a value. A learned potential (PET-OMat) finds the crystal itself ready to distort, as DFT does, so DFT started from the undistorted crystal. Other minima weren't looked for, and one may be lower.", "The remaining notes are on the crystal's structure and ground state.", "The crystal lies 12 meV per atom above another structure of this formula, a measured one (COD 1521522) in space group Cmce.", "The magnetic order is undecided, since the lowest states are too close to rank with confidence.", "The Ni ions lie on a symmetry axis and, by a rough count from the net moment, may have their d level partly filled, and no run started from a Jahn–Teller distortion that alternates from ion to ion. So r²SCAN+U could have missed a gap that needs such a distortion, or an order of the orbitals or charges.", "The crystal comes out as a metal with its U, which suits insulators: a U favours moments, and an order of charges or orbitals that would open a gap can be missed."]}, "run_times": {"this_property": ["The learned potential PET-OMat, relaxations of a supercell with an antisite pair (85 atoms, 4 defect positions): 33 s on 16 vCPUs (AMD EPYC).", "r²SCAN+U relaxation in a fixed cell, 7 runs (85 atoms, 18 k-points, spin-polarised): from 5.8 min (6 steps) to 38 min (17 steps) on 16 vCPUs (AMD EPYC), summing to 2.2 h.", "r²SCAN+U single point, 5 runs (spin-polarised): from 2.3 min (17 atoms, 800 k-points) to 5.9 min (85 atoms, 18 k-points) on 16 vCPUs (AMD EPYC), summing to 18 min.", "r²SCAN+U single point (17 atoms, 90 k-points, spin-polarised): 47 s on 4 vCPUs (Intel Xeon).", "r²SCAN+U single point, 2 runs (85 atoms, 160 k-points, spin-polarised): 20 to 35 min each on 32 vCPUs (Intel Xeon).", "Together these used 70 vCPU-hours.", "Its runs, timed or not, include those on the perfect crystal."]}}